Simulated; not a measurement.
{"formula": "RbLaCuO3", "space_group": "C2/m", "property": "a calculation that gave no result", "of": {"calculation": "magnetocrystalline anisotropy", "settings": {"functional": "r2SCAN", "self-consistent": false}}, "method": {"name": "magnetocrystalline anisotropy, for the crystal as relaxed in r²SCAN+U (U = 3 eV on Cu)", "program": "dft"}, "notes": ["The remaining notes are on the crystal's structure and ground state.", "In our tests on ten oxides and oxychlorides of divalent Cu, the gap in r²SCAN with a U missed measured ones by 0.4 eV on average, and was from 1.0 too narrow to 0.4 too wide.", "r²SCAN+U can choose the wrong magnetic order, or give one to a crystal that really has none."], "structure": {"cell": {"a": 13.347, "b": 3.961, "c": 7.696, "beta": 105.28}, "sites": [["Rb", "4i", 0.1403, 0, 0.0626], ["La", "4i", 0.1503, 0, 0.5806], ["Cu", "4i", 0.4913, 0, 0.7072], ["O", "4i", 0.0084, 0, 0.3056], ["O", "4i", 0.3386, 0, 0.6287], ["O", "4i", 0.3586, 0, 0.2326]], "relaxed_in": "r²SCAN+U (U = 3 eV on Cu)", "starting_structure": "a calculated one from the Alexandria database"}, "ground_state": {"method": "r²SCAN+U", "program": "dft", "energy_above_hull_meV_per_atom": 0, "magnetic_order": "antiferromagnetic"}, "notes_on_the_results": {"notes": ["The anisotropy is not settled, since second variation couldn't be solved, and self-consistent runs alone aren't made for an order of so low a symmetry. The finest k-mesh has 36 points, with a smearing of 0.05 eV."]}, "run_times": {"this_calculation": ["r²SCAN single point with force-theorem magnetic anisotropy, stopped by an error (24 atoms, 36 k-points, spin-polarised): 32 s on 16 vCPUs (AMD EPYC).", "r²SCAN single point (24 atoms, 36 k-points, spin-polarised): 32 s on 16 vCPUs (Intel Xeon).", "pymatgen, Ewald sums of magnetic dipoles: 1 s on 4 vCPUs (AMD EPYC).", "Together these used 17 vCPU-minutes."]}}